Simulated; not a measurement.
{"formula": "C8H7Co2O6P", "space_group": "Cc", "property": "band gap and magnetic moments under pressure", "method": {"name": "r²SCAN+rVV10, from cells of slightly less and more volume with the shape and atoms relaxed, at 0 K", "program": "dft", "known_error": "In our tests of r²SCAN on nine mostly stiff crystals without moments, the gap's dE/d ln V was on average 1.0 eV from the measured one and its dE/dP 7 meV per GPa, though a soft crystal's error per GPa can be many times that, and those tests say nothing of a magnet's slopes."}, "notes": ["Its molecules, chains or layers are only weakly bound to one another, so the modulus, and any slope per GPa, is rough.", "The remaining notes are on the crystal's structure and ground state.", "Without a U, the gap in r²SCAN+rVV10 of a compound with moments on an open d shell can be several times too narrow.", "r²SCAN+rVV10 can choose the wrong magnetic order, or give one to a crystal that really has none."], "caution": "Some of these results are doubtful; see the notes after them.", "values": {"gap_slope_with_pressure_meV_per_GPa": -44.2, "gap_slope_with_log_volume_eV": 1.02, "least_direct_gap_slope_with_log_volume_eV": 0.63, "log_moment_slope_with_log_volume": 0.01, "hydrostatic_bulk_modulus_GPa": 23.0}, "structure": {"cell": {"a": 7.314, "b": 23.759, "c": 5.302, "beta": 93.14}, "sites": [["Co", "4a", 0, 0.008, 0], ["Co", "4a", 0.091, 0.4642, 0.3916], ["H", "4a", 0.1438, 0.3351, 0.9332], ["H", "4a", 0.1722, 0.2732, 0.559], ["H", "4a", 0.2525, 0.2003, 0.1148], ["H", "4a", 0.2678, 0.1209, 0.708], ["H", "4a", 0.265, 0.4395, 0.7783], ["H", "4a", 0.3888, 0.1627, 0.4988], ["H", "4a", 0.4809, 0.2566, 0.3994], ["C", "4a", 0.1042, 0.1575, 0.3948], ["C", "4a", 0.1181, 0.1928, 0.1856], ["C", "4a", 0.2773, 0.1325, 0.5105], ["C", "4a", 0.2762, 0.3262, 0.8619], ["C", "4a", 0.2925, 0.2916, 0.6548], ["C", "4a", 0.3883, 0.3944, 0.1823], ["C", "4a", 0.4282, 0.3528, 0.9813], ["C", "4a", 0.4651, 0.2824, 0.5653], ["P", "4a", 0.3428, 0.0698, 0.3421], ["O", "4a", 0.0137, 0.0692, 0.7416], ["O", "4a", 0.1637, 0.0361, 0.2821], ["O", "4a", 0.2337, 0.3948, 0.2719], ["O", "4a", 0.2797, 0.4777, 0.7193], ["O", "4a", 0.4333, 0.0861, 0.1024], ["O", "4a", 0.4681, 0.035, 0.5263]], "relaxed_in": "r²SCAN+rVV10", "starting_structure": "a measured one from the Crystallography Open Database"}, "ground_state": {"method": "r²SCAN+rVV10", "program": "dft", "energy_above_hull_meV_per_atom": 150, "band_gap_eV": 1.41, "magnetic_order": "ferrimagnetic"}, "notes_on_the_results": {"notes": ["With 2% less and more volume (steps of 0.02 in ln V), and the shape and atoms relaxed, in the same magnetic order, the pressure changes by +0.53 and −0.39 GPa, which is a bulk modulus of 23.0 GPa. Each 1% of volume changes a by 0.11%, b by 0.77% and c by 0.12%, and the angles too.", "The r²SCAN+rVV10 gap changes by −22 meV when squeezed and by +19 meV when stretched, so dE/d ln V is 1.02 eV and dE/dP is −44.2 meV per GPa.", "The least direct gap changes by −13 meV when squeezed and by +12 meV when stretched, so its dE/d ln V is 0.63 eV and its dE/dP is −27.4 meV per GPa.", "The integral of the spin density's size, which is 0.25 μB per atom, changes by −0.02% when squeezed and by +0.02% when stretched, so d ln m/d ln V is 0.01.", "A slope of under 1 eV in the volume is within the method's error, so even its sign is unsure."]}, "run_times": {"this_property": ["r²SCAN+rVV10 relaxation in a fixed cell, 9 runs (48 atoms, 105 k-points, spin-polarised): from 1.7 min (1 step) to 6.3 min (8 steps) on 16 vCPUs (AMD EPYC), summing to 37 min.", "r²SCAN+rVV10 single point with band energies, 3 runs (48 atoms, 105 k-points, spin-polarised): from 85 s (bands at 42 k-points) to 1.7 min (bands at 39 k-points) on 16 vCPUs (AMD EPYC), summing to 4.6 min.", "Together these used 11 vCPU-hours."]}}